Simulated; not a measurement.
{"formula": "SrRhGeH", "space_group": "P4/nmm", "property": "band gap", "method": {"name": "HSE06, without phonons or spin–orbit coupling", "program": "dft", "known_error": "In our tests HSE06 closed several narrow gaps, of up to 0.3 eV, and an optical one of 0.75 eV. A zero can also be false where the real crystal has a lower symmetry."}, "values": {"band_gap_eV": 0.0}, "structure": {"origin_choice": 2, "cell": {"a": 4.131, "c": 8.591}, "sites": [["Sr", "2c", 0.25, 0.25, 0.3447], ["Rh", "2a", 0.75, 0.25, 0], ["Ge", "2c", 0.25, 0.25, 0.8498], ["H", "2b", 0.75, 0.25, 0.5]], "relaxed_in": "r²SCAN", "starting_structure": "a calculated one from the Alexandria database"}, "ground_state": {"method": "r²SCAN", "program": "dft", "energy_above_hull_meV_per_atom": 4, "band_gap_eV": 0.0, "magnetic_order": "none"}, "run_times": {"this_property": ["HSE06 single point with band energies (8 atoms, 128 k-points, bands at 1 k-point): 28 s on 16 vCPUs (Intel Xeon).", "HSE06 single point (8 atoms, 128 k-points): 23 s on 16 vCPUs (Intel Xeon).", "Together these used 14 vCPU-minutes."]}}